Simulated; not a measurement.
{"material": "amorphous Ge₃₈As₂₈Se₃₄", "family": "selector and phase-change alloys", "design": {"base": "Ge", "second": "Se", "second_percent": 34, "third": "As", "third_percent": 28, "fourth": null, "fourth_percent": 0}, "nominal_atomic_percent": {"As": 28.0, "Ge": 38.0, "Se": 34.0}, "method": "One cell of this glass, which learned potentials quenched from the melt and DFT then relaxed. One cell's values scatter about the glass's. The melts were cooled under a load, which was chosen to bring six trial glasses near their measured densities. So fast a quench leaves more disorder than a real glass has, and the composition may really crystallise or unmix. VASP then calculated the cells in r²SCAN+rVV10 at one k-point, without spin. A cell counts as relaxed if no force is over 0.15 eV/Å. A learned potential proposes how the ions follow a strain or a field, and directions in which it slides are pinned. That can leave one cell's modulus a fifth too high. The moduli are Voigt's averages, an upper bound. Neighbours are counted within 0.4 Å of the sum of their covalent radii but not across four-membered rings, and their means are over the atoms. The mean bond length averages each kind of bond's median. The formation energy is from the elements' crystals and molecules, whose runs had their own cutoff and k-meshes, with no correction. The electrons' responses are plain r²SCAN's. The spectrum is of independent electrons on a finer mesh, with the empty bands raised by HSE06's shift. Tauc's line is fitted where α is 100,000 to 400,000 per cm. The index is at 1550 nm, from that spectrum alone. The index leaves out the defects' absorption, below the Tauc gap or under 0.25 eV in r²SCAN. A nearly gapless cell's index can be a fifth from the others'.", "check_against_measurements": {"summary": "Against measurements on chalcogenide films and glasses, this method's mean error, and its root-mean-square error in a change, were: density 3% low and 4% (32 cases, and 1 with no value); Young's modulus 14% low and 20% (32 cases); index 7% high and 11% (18 cases); dielectric constant κ 4% high and 24% (8 cases, and 2 with no value); Tauc gap 22% low and 29% (27 cases). Over amorphous materials of all sorts, they were 1% high and 2% for 50 bond lengths, and 1% high and 13% for 53 coordination numbers. Between like materials the Tauc gap did no better than predicting no change. There were too few cases to judge dielectric constant κ. No formation energy or thermal conductivity was compared.", "properties": {"density": {"bar": "met", "least_change_taken_as_resolved": "10%"}, "Young's modulus": {"bar": "missed, with an error in a change of 20%, against a bar of 13% and 44% for predicting no change", "least_change_taken_as_resolved": "22%"}, "refractive index": {"bar": "missed, with an error in a change of 11%, against a bar of 3.5% and 22% for predicting no change", "least_change_taken_as_resolved": "13%"}, "mean bond length": {"bar": "missed, with an error in a change of 2.7% among films, against a bar of 2% and 22% for predicting no change", "least_change_taken_as_resolved": "4%"}, "mean coordination number": {"bar": "missed, with an error in a change of 13% (15% among films), against a bar of 10% and 69% for predicting no change", "least_change_taken_as_resolved": "17%"}}, "failed": {"Tauc gap, between like materials": "an error in a change of 29%, against a bar of 9% and 24% for predicting no change"}}, "atoms_in_the_cell": {"As": 28, "Ge": 38, "Se": 34}, "density_g_per_cm3": 4.883, "youngs_modulus_gpa": 38.419, "mean_coordination": 3.04, "mean_bond_length_angstrom": 2.469, "formation_energy_ev_per_atom": -0.036, "bulk_modulus_gpa": 26.693, "shear_modulus_gpa": 15.244, "failures": [], "structure_from_the_learned_potential": {"cubic_cell_side_angstrom": 13.698, "positions_angstrom": {"As": [[1.924, 10.088, 8.22], [2.173, 12.609, 7.885], [11.198, 10.171, 13.542], [12.665, 9.013, 7.863], [5.326, 9.921, 10.785], [0.309, 13.415, 11.879], [3.741, 11.207, 0.62], [9.859, 1.441, 12.456], [9.625, 11.445, 8.105], [8.854, 10.112, 10.054], [0.256, 4.876, 7.378], [11.408, 13.325, 12.64], [13.651, 4.996, 9.835], [5.432, 5.877, 10.361], [8.368, 13.562, 5.087], [9.399, 1.788, 8.936], [0.367, 8.049, 11.581], [11.695, 2.161, 4.338], [11.302, 4.3, 9.834], [13.12, 2.28, 1.762], [11.472, 3.286, 12.063], [12.092, 7.762, 10.012], [11.603, 2.48, 8.205], [3.767, 13.617, 13.635], [3.147, 13.259, 11.277], [0.262, 2.07, 5.529], [8.217, 7.2, 1.94], [3.283, 6.739, 9.592]], "Ge": [[6.959, 8.509, 0.235], [6.756, 6.627, 8.247], [8.15, 4.134, 8.84], [1.963, 6.016, 11.726], [6.169, 10.754, 0.81], [7.969, 8.054, 4.291], [10.305, 9.298, 7.136], [4.064, 9.061, 8.88], [1.201, 1.541, 3.289], [7.574, 5.834, 5.76], [10.885, 13.555, 4.759], [6.117, 0.305, 13.035], [0.661, 13.318, 5.934], [4.255, 12.502, 6.606], [4.463, 5.71, 1.261], [12.421, 0.001, 1.085], [8.381, 1.613, 6.767], [7.706, 11.635, 6.536], [6.209, 4.021, 0.228], [8.59, 0.06, 10.646], [0.426, 3.866, 13.65], [12.999, 8.501, 0.178], [9.389, 8.51, 0.174], [4.14, 12.864, 3.366], [13.525, 6.915, 2.889], [9.646, 3.262, 5.475], [1.317, 10.111, 10.64], [13.499, 7.136, 6.481], [5.544, 7.769, 11.99], [2.803, 3.855, 0.971], [9.392, 1.69, 1.325], [11.165, 9.839, 11.048], [0.973, 2.763, 9.966], [3.364, 10.942, 11.866], [9.723, 4.695, 12.969], [2.958, 6.334, 4.561], [6.65, 10.22, 4.7], [2.664, 4.972, 7.874]], "Se": [[3.391, 2.373, 2.812], [4.186, 10.718, 4.914], [0.629, 12.375, 0.349], [7.617, 4.269, 11.999], [7.939, 4.132, 4.029], [13.288, 1.015, 9.111], [12.969, 11.379, 10.352], [11.27, 12.345, 2.71], [12.235, 12.33, 6.366], [12.001, 6.716, 4.674], [12.247, 6.381, 0.984], [8.99, 7.935, 8.807], [6.504, 2.863, 7.458], [6.397, 1.13, 10.847], [7.552, 12.094, 13.074], [6.861, 1.8, 1.204], [9.771, 5.216, 6.898], [5.459, 8.393, 7.124], [1.469, 12.801, 3.638], [9.778, 4.119, 1.532], [4.666, 0.671, 5.271], [1.811, 8.139, 5.588], [3.101, 2.866, 8.922], [3.538, 7.414, 13.351], [6.019, 12.254, 8.143], [10.107, 6.917, 12.221], [9.853, 9.522, 4.788], [0.701, 8.991, 2.083], [7.121, 11.687, 2.821], [1.325, 5.114, 3.333], [4.273, 3.245, 12.776], [1.365, 2.055, 12.223], [4.075, 4.822, 5.996], [4.697, 7.185, 3.18]]}}, "structure_relaxed_by_dft": {"cubic_cell_side_angstrom": 13.689, "positions_angstrom": {"As": [[1.918, 10.161, 8.201], [2.184, 12.648, 7.829], [11.336, 10.421, 13.525], [12.413, 8.883, 7.901], [5.461, 9.861, 10.695], [0.1, 13.526, 11.758], [3.705, 11.162, 0.548], [10.022, 1.985, 12.296], [9.707, 11.388, 7.917], [8.871, 10.879, 10.16], [0.183, 4.79, 7.255], [11.405, 13.682, 12.566], [13.551, 5.07, 9.669], [5.418, 5.874, 10.326], [8.404, 13.515, 5.01], [9.261, 1.453, 9.241], [0.376, 8.248, 11.478], [11.899, 2.04, 4.425], [11.231, 4.389, 9.823], [13.236, 2.41, 1.764], [11.6, 3.853, 12.171], [11.882, 7.946, 10.212], [11.38, 2.383, 8.395], [3.927, 13.636, 0.11], [3.812, 13.492, 11.327], [0.421, 1.946, 5.583], [8.445, 7.477, 1.927], [3.248, 6.747, 9.536]], "Ge": [[6.311, 7.75, 0.748], [6.707, 6.512, 8.156], [8.217, 3.992, 8.886], [1.845, 6.146, 11.664], [5.991, 10.256, 0.984], [7.762, 7.83, 4.365], [9.995, 9.04, 7.257], [4.063, 9.055, 8.795], [1.362, 1.642, 3.272], [7.357, 5.03, 5.717], [10.943, 13.442, 4.687], [6.47, 13.47, 13.6], [0.741, 13.18, 5.761], [4.28, 12.48, 6.57], [4.476, 6.108, 1.305], [12.481, 0.125, 1.066], [8.526, 1.401, 6.878], [7.722, 11.587, 6.458], [6.46, 4.028, 0.354], [8.716, 13.268, 11.158], [0.652, 4.029, 0.023], [13.063, 8.709, 0.094], [9.343, 8.998, 0.208], [4.301, 12.709, 3.269], [13.373, 7.034, 2.811], [9.981, 2.986, 5.712], [1.419, 10.353, 10.63], [13.285, 7.049, 6.497], [5.476, 7.73, 12.005], [3.07, 3.923, 0.903], [9.677, 2.068, 1.22], [11.124, 10.187, 11.052], [0.938, 2.88, 10.003], [3.624, 11.073, 11.776], [9.618, 5.123, 12.862], [2.719, 6.348, 4.57], [6.611, 10.103, 4.735], [2.585, 4.995, 7.817]], "Se": [[3.557, 2.526, 2.845], [4.117, 10.685, 4.925], [0.607, 12.423, 0.193], [7.676, 4.134, 11.885], [8.397, 3.477, 3.998], [13.299, 1.117, 9.048], [12.974, 11.536, 10.177], [11.05, 12.49, 2.484], [12.379, 12.056, 6.077], [11.854, 6.697, 4.596], [12.126, 6.629, 0.829], [8.844, 7.638, 8.839], [6.622, 2.834, 7.294], [6.331, 0.405, 11.15], [7.794, 10.701, 13.123], [7.136, 1.764, 1.246], [9.726, 5.066, 6.866], [5.395, 8.28, 7.016], [1.514, 12.867, 3.441], [9.585, 4.556, 1.457], [4.728, 0.599, 5.156], [1.61, 8.097, 5.708], [3.064, 2.935, 8.934], [3.287, 7.585, 13.223], [6.044, 12.232, 8.098], [9.254, 7.355, 12.1], [9.672, 9.34, 4.874], [0.679, 9.094, 2.09], [6.996, 11.552, 2.792], [1.199, 5.194, 3.159], [4.497, 3.272, 12.804], [1.364, 2.163, 12.228], [3.869, 4.717, 5.865], [4.307, 7.487, 3.284]]}}, "run_times": ["melt and quench on a learned NEP in LAMMPS, and an anneal on PET-MAD-S 1.6, 6 runs (100 atoms): 758 to 913 s each on 4 vCPUs (Intel Xeon).", "r²SCAN+rVV10 relaxation in VASP, 6 runs (100 atoms): 451 to 1,382 s each on 16 vCPUs (AMD EPYC, Intel Xeon).", "r²SCAN response to a field in VASP, 3 runs (100 atoms): 1,201 to 4,491 s each on 16 vCPUs (AMD EPYC, Intel Xeon).", "r²SCAN+rVV10 elastic constants in VASP, 6 runs (100 atoms): 593 to 1,053 s each on 16 vCPUs (AMD EPYC, Intel Xeon).", "HSE06 levels in VASP, 4 runs (100 atoms): 106 to 168 s each on 16 vCPUs (Intel Xeon).", "r²SCAN optical spectrum in VASP, 4 runs (100 atoms): 316 to 831 s each on 16 vCPUs (Intel Xeon).", "r²SCAN+rVV10 force constants in VASP, 2 runs (100 atoms): 390 to 430 s each on 16 vCPUs (Intel Xeon).", "r²SCAN response to a field in VASP, with no result: 100 s on 16 vCPUs (AMD EPYC)."]}